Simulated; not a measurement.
{"formula": "Cd4P2I3", "space_group": "Pbca", "property": "the gap and the moments in a hybrid functional", "method": {"name": "a hybrid functional, starting from the crystal as relaxed in r²SCAN+rVV10", "program": "dft", "settings": {"hybrid": "B3LYP"}, "run_in": "B3LYP", "as_run": ["The DFT code calculated the crystal as relaxed in r²SCAN+rVV10, with no atom moved, in B3LYP, which has 20% exact exchange at every range, with parameters fitted to molecules."], "in_general": "Bands and any moments are made self-consistent in the hybrid from the ground state's magnetic order, with atoms held and without spin–orbit coupling. The less a crystal screens, the more exact exchange it needs. In our tests against 125 nonmagnetic solids' measured gaps, HSE06 was mostly nearer where PBE0 gave under 5 eV, which averaged 0.5 too wide. PBE0 was nearer above. Beyond 6.5 eV both fell short. The DFT code gives the levels and the moments, and our own scripts find the band edges among them.", "caveats": ["Spin–orbit coupling, which is left out, may narrow this gap. In our tests on 207 iodides, pooled over methods from PBE and r²SCAN to hybrids and G₀W₀, it took 0.2 eV off the gap in the median, and up to 0.5."]}, "notes": ["The DFT code calculated the crystal as relaxed in r²SCAN+rVV10, with no atom moved, in B3LYP, which has 20% exact exchange at every range, with parameters fitted to molecules."], "values": {"band_gap_by_B3LYP_in_eV": 2.69}, "structure": {"cell": {"a": 12.62, "b": 12.927, "c": 12.706}, "sites": [["Cd", "8c", 0.0418, 0.2142, 0.0709], ["Cd", "8c", 0.0879, 0.0614, 0.791], ["Cd", "8c", 0.0941, 0.516, 0.9288], ["Cd", "8c", 0.203, 0.5908, 0.5759], ["P", "8c", 0.0531, 0.5467, 0.4515], ["P", "8c", 0.0957, 0.1026, 0.5971], ["I", "8c", 0.0628, 0.7468, 0.6756], ["I", "8c", 0.1842, 0.0765, 0.2457], ["I", "8c", 0.2472, 0.6808, 0.9288]], "relaxed_in": "r²SCAN+rVV10", "starting_structure": "a measured one from the Crystallography Open Database"}, "notes_on_the_results": {"notes": ["Band gap (B3LYP): 2.69 eV, direct, at Γ. Spin–orbit coupling, which is left out, may narrow this gap. In our tests on 207 iodides, pooled over methods from PBE and r²SCAN to hybrids and G₀W₀, it took 0.2 eV off the gap in the median, and up to 0.5. r²SCAN+rVV10's own gap is 1.98 eV, and direct."]}, "run_times": {"this_calculation": ["B3LYP single point (72 atoms, 2 k-points): 43 s on 32 vCPUs (AMD EPYC)."]}}